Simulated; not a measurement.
{"formula": "Cs5IO6", "space_group": "C2/m", "property": "Bader charges", "method": {"name": "r²SCAN, with Bader's analysis of the density", "program": "our DFT code", "known_error": "In our tests on over 100 crystals, our DFT code's and VASP's mean charges of an element differed by 0.01 e in the median, and by about 0.3 e at most, in perchlorates, where our DFT code's match a calculation with all the electrons."}, "notes": ["A Bader charge is not an oxidation state: in a salt it's usually smaller, and in an alloy it also counts how the atoms share the space.", "Our own script averages the atoms' charges, and gives any maximum of the density on a bond between two like atoms of a non-metal or metalloid to those atoms.", "The values leave out spin–orbit coupling.", "The remaining notes are on the crystal's structure and ground state.", "The gap in r²SCAN is typically 20 to 30% too narrow, by our tests."], "values": {"mean_charges_e": {"Cs": 0.83, "I": 3.52, "O": -1.28}, "mean_basin_volumes_Å3": {"Cs": 34.2, "I": 8.9, "O": 15.9}}, "structure": {"cell": {"a": 7.077, "b": 12.231, "c": 6.756, "beta": 109.88}, "sites": [["Cs", "2a", 0, 0, 0], ["Cs", "4g", 0, 0.3348, 0], ["Cs", "4h", 0, 0.1671, 0.5], ["I", "2d", 0, 0.5, 0.5], ["O", "4i", 0.3399, 0, 0.6794], ["O", "8j", 0.1684, 0.3897, 0.6724]], "relaxed_in": "r²SCAN", "starting_structure": "a calculated one, made by putting other elements into a structure from the Materials Project or the Crystallography Open Database and relaxing it with the learned potential PET-OMat"}, "ground_state": {"method": "r²SCAN", "program": "our DFT code", "energy_above_hull_meV_per_atom": 0, "magnetic_order": "none"}, "run_times": {"this_property": ["Our DFT code, r²SCAN single point with Bader charges (12 atoms, 135 k-points): 43 s on 4 vCPUs (Intel Xeon)."]}}